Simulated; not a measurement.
{"step": "CH2CNC* → CH2C* + CN*", "face": "CoSi(100)", "about": "Part of a network of reactions for the thermal atomic layer deposition of CoSi on itself. The slab was cut from the crystal at rev-vdW-DF2's lattice (a = 4.419 Å), and is 7.5 Å thick, with its lowest 50% of atoms held and Co and Si outermost. In rev-vdW-DF2 it had the lowest surface energy, by only 1 to 3%, of 29 endings of 6 low-index faces that aren't polar, each in its smallest cell, at chemical potentials midway between those of the film's equilibria with its two neighbouring solids. In rev-vdW-DF2's tests of this slab with Cl, CO and an adatom, a finer k-mesh than the energies' moved an energy of adsorption by up to 0.008 eV (0.5%), a wider cell (where the site was the same) by 0.005 eV (0.3%), and more held layers by 0.01 eV (0.7%), where the percentages are of those energies' mean size. The clean slab has no moment in rev-vdW-DF2, but r²SCAN+rVV10 has a magnetic state that is 20 meV an atom lower, which isn't used.", "method": "Plane-wave PAW DFT in our DFT code. rev-vdW-DF2 made the structures and vibrations, from starts that learned potentials proposed, and r²SCAN+rVV10, optB88-vdW and RPBE are single points on those structures. optB88-vdW is close kin to rev-vdW-DF2, so their agreement shows little, and RPBE has no dispersion, so it binds large fragments too weakly. A star marks what is adsorbed. Each fragment is alone in its cell on a clean face, where a film that grows is crowded and rough. Energies are electronic, with no zero-point energy unless they say so. The slab is Co48Si48, with its lowest 48 atoms held, in a cell of 1.17 nm² by 25 Å, with a dipole correction. Its k-mesh is 2×2 shifted for structures and 3×3 for energies, which are extrapolated from a Gaussian smearing of 0.2 eV. Each energy had a search for lower electronic states. rev-vdW-DF2's also tested for a magnet, and the other methods have spin only where it found one. Wavenumbers are with the slab held still, so by the reduced mass the stretch of a bond to one of its atoms is too low, by up to about half where that atom is much the lighter. Reactants and products are each at their lowest found, and apart, from runs that aren't among those timed here. Atoms count as bonded within 1.22 times the sum of their covalent radii plus 0.1 Å, and hollows of different stacking aren't told apart.", "search": "The learned potential PET-MAD began 18 scans and 40 guesses with the bonds half made, and refined the lowest, which it also tried at 24 other places. Another learned potential climbed from 32 copies of the lowest tops. DFT tried 2 of the lowest paths, and a lower one may exist. Moves between sites and conformers are taken to be faster than the step. One calculator jumped between all these structures, which is the likely cause of any warning on its trajectory's energy.", "known_errors": ["Against 15 barriers of small molecules on Ru, Rh, Ir and NiAl, derived from measurements (three are those of functionals that match molecular beams, one of them RPBE), the mean absolute error was 0.41 eV (46% of the mean size) in rev-vdW-DF2, 0.50 (55%) in r²SCAN+rVV10, 0.35 (39%) in optB88-vdW and 0.16 (18%) in RPBE. On average rev-vdW-DF2 put the 7 from the gas 0.56 eV (77%) too low, the 5 splittings on the surface 0.29 eV (31%) too low and the 3 recombinations 0.28 eV (22%) too high. In rev-vdW-DF2, 29 differences between them of over 0.2 eV (0.87 on average) were 58% off, and 86% had the right sign. So rev-vdW-DF2 missed our pass mark (0.2 eV and 25%, with differences under 50% off and 85% right in sign). RPBE met it. Trends between faces are barely tested. No measured case had a halogen, a precursor or a large ligand, or was on Mo or a silicide.", "A random 162 steps were searched again on PET-MAD alone, about three times as hard and from another seed. In rev-vdW-DF2 its top was over 0.1 eV lower (about 14% of a typical barrier) in 24, and that much higher in 11. Only 10 of the lower ones were converged saddles that lead to the products, and those were at most 0.5 eV lower.", "As a test of the program alone, VASP made r²SCAN+rVV10 single points on the same structures for 1099 steps of smaller fragments without spin. Its barriers differed from our DFT code's by a mean 0.004 eV (0.6% of their mean size), and by at most 0.03."], "outcome": "The top is a saddle that was converged on DFT's forces, with a negative curvature along its mode. DFT relaxations from its two sides gave the structures before and after it. Those could stop at 0.05 eV/Å, so either may be a shelf and no true minimum.", "top_above_the_reactants_eV": {"rev-vdW-DF2": 1.11, "r²SCAN+rVV10": 1.13, "optB88-vdW": 1.03, "RPBE": 0.99, "range": "0.14 eV, 13% of their mean size (0.10 eV without RPBE)"}, "reaction_energy_eV": {"rev-vdW-DF2": 0.43, "r²SCAN+rVV10": 0.35, "optB88-vdW": 0.41, "RPBE": 0.4, "range": "0.08 eV, 20% of their mean size (0.08 eV without RPBE)", "signs": "agree"}, "rates": {"about": "By transition-state theory, at kT/h over the highest in free energy of the top and the two sides, with no tunnelling, diffusion or count of equivalent paths. Where two fragments meet, a constant is per site, and is to be multiplied by both coverages. The adsorbate's atoms vibrate harmonically on a rigid slab, with imaginary modes and those under 50 cm⁻¹ raised to that, which understates the entropy of what is loosely bound.", "°C": [200, 300, 400], "forward": {"rev-vdW-DF2_zero_point_change_to_the_top_eV": -0.08, "rev-vdW-DF2_prefactor_over_the_top_at_300_°C_per_s": "3.1e+13", "log10_rate_constant_per_s": {"rev-vdW-DF2": [2.4, 4.5, 5.9], "r²SCAN+rVV10": [2.3, 4.3, 5.7], "optB88-vdW": [3.3, 5.2, 6.5], "RPBE": [3.7, 5.5, 6.7], "range": [1.4, 1.2, 1.0], "range_without_RPBE": [1.0, 0.9, 0.8]}}, "backward": {"rev-vdW-DF2_zero_point_change_to_the_top_eV": -0.04, "rev-vdW-DF2_prefactor_over_the_top_at_300_°C_per_s": "1.6e+13", "log10_rate_constant_per_s": {"rev-vdW-DF2": [6.3, 7.5, 8.4], "r²SCAN+rVV10": [5.2, 6.6, 7.7], "optB88-vdW": [6.9, 8.1, 8.9], "RPBE": [7.2, 8.3, 9.1], "range": [2.0, 1.7, 1.4], "range_without_RPBE": [1.7, 1.5, 1.2]}}}, "in_rev-vdW-DF2": {"apart": {"CH2CNC*": "C to 1 Co (×2); C to 1 Co and 1 Si", "CH2C*": "C to 2 Co and 1 Si; C to 1 Co", "CN*": "C to 1 Co and 1 Si; N to 1 Si"}, "along_the_path": {"before": {"eV_against_the_top_on_the_structures_mesh": -1.1, "parting_N2–C3_Å": 1.41, "bonded": "C to 1 Co (×2); C to 1 Co and 1 Si"}, "top": {"eV_against_the_top_on_the_structures_mesh": 0.0, "parting_N2–C3_Å": 2.36, "bonded": "C to 1 Co (×2); C to 1 Co and 1 Si"}, "after": {"eV_against_the_top_on_the_structures_mesh": -0.14, "parting_N2–C3_Å": 3.49, "bonded": "C to 1 Co (×2); C to 1 Co and 1 Si"}}, "at_the_top": {"bonds_to_the_slab_Å": {"C1–Co(s)": [1.84], "C3–Si(s)": [1.83], "C3–Co(s)": [1.88], "C4–Co(s)": [2.1]}, "own_bonds_Å": {"C1–N2": 1.18, "C3–C4": 1.38, "C4–H5": 1.1, "C4–H6": 1.09}, "bader_charge_e": -1.33, "bader_charges_e": {"C1": 0.62, "N2": -1.2, "C3": -0.83, "C4": -0.07, "H5": 0.05, "H6": 0.08}, "work_function_eV": {"clean": 4.79, "with_it": 5.3}, "d_band_centre_of_the_bonded_atoms_when_clean_eV": -1.05, "largest_move_of_a_slab_atom_Å": 0.15, "wavenumbers_cm-1": "170i 95 160 201 296 351 357 421 462 493 632 875 923 1310 1419 1984 2985 3080", "structure_Å": "C1 0.00 0.00 1.62; N2 0.73 0.41 2.47; C3 2.58 1.42 1.41; C4 2.63 2.61 2.12; H5 3.60 3.06 2.37; H6 1.81 2.87 2.79; Co(s) -0.75 -0.49 0.02; Si(s) 3.31 0.40 0.08; Co(s) 2.24 2.69 0.06"}}, "run_times": ["a search for a fragment's poses with the learned potential PET-MAD (102 atoms): 833 s on 16 vCPUs (Intel Xeon).", "a search for a step's saddles with the learned potential PET-MAD (102 atoms): 926 s on 16 vCPUs (AMD EPYC).", "rev-vdW-DF2 search for a saddle and its ends in our DFT code, with the learned potential PET-MAD choosing the steps (102 atoms): 729 s on 16 vCPUs (Intel Xeon).", "rev-vdW-DF2 relaxation of a slab in our DFT code (96 atoms): 26 s on 16 vCPUs (AMD EPYC).", "rev-vdW-DF2 single point on a slab in our DFT code, with a search for lower electronic states, 3 runs (96 to 102 atoms): 18 to 637 s each on 16 vCPUs (AMD EPYC, Intel Xeon).", "r²SCAN+rVV10 single point on a slab in our DFT code, with a search for lower electronic states, 2 runs (96 to 102 atoms): 156 to 173 s each on 16 vCPUs (AMD EPYC).", "optB88-vdW single point on a slab in our DFT code, with a search for lower electronic states, 2 runs (96 to 102 atoms): 42 to 150 s each on 16 vCPUs (AMD EPYC, Intel Xeon).", "RPBE single point on a slab in our DFT code, with a search for lower electronic states, 2 runs (96 to 102 atoms): 36 to 48 s each on 16 vCPUs (AMD EPYC).", "searches for saddles and their ends with a learned potential, and not DFT (102 atoms): 28 s on one shared H100.", "rev-vdW-DF2 force constants of an adsorbate by finite differences in our DFT code (102 atoms): 615 s on 16 vCPUs (AMD EPYC)."]}